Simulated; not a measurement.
{"formula": "USeI", "space_group": "Pmmn", "property": "effective masses", "method": {"name": "r²SCAN+rVV10 without spin–orbit coupling or phonons, as the bare bands' conductivity masses, averaged over each edge's carriers at 300 K", "program": "The DFT code and BoltzTraP2 26.3.1", "known_error": "We have no test on magnets or on bands as narrow as its holes', whose masses depend strongly on the functional, and whose real carriers often hop as small polarons."}, "notes": ["The layers lie in the ab plane.", "A carrier's mass is the harmonic mean over directions.", "The distance to the next band is the least at one k-point, among the states within 0.1 eV of the edge.", "The masses are averaged over magnetic domains.", "The moments are held in their order, which a real crystal may have lost at 300 K. Another order, even of nearly the same energy, can halve or double a heavy mass.", "Values are capped at 50 mₑ. A heavier mass is only rough, and the interpolation's noise can make it far too light.", "The magnetic cell is 4 times as large as the crystal's primitive cell. That folds the bands, so the next band can be the same one, brought from another wavevector.", "In reality an actinide's 5f bands are much changed by spin–orbit coupling and by correlation, which are left out, so the figures for any edge that is made of them are only a rough guide.", "The remaining notes are on the crystal's structure and ground state.", "A partly filled 5f shell has several states in r²SCAN, and a calculation can end in one that is up to 0.1 eV per atom above the lowest, with another gap and another ranking of the magnetic orders.", "The ground state's moments on uranium are the spins alone, without the orbital moments that spin–orbit coupling brings. The real moments on uranium, and their order, may be quite different, or they may vanish.", "r²SCAN puts the filled 5f levels of uranium too high and the empty ones too low, so the real gap may be much wider than r²SCAN's.", "The ground state leaves out spin–orbit coupling, which may narrow its gap.", "r²SCAN+rVV10 can choose the wrong magnetic order, or give one to a crystal that really has none."], "caution": "Some of these results are doubtful; see the notes after them.", "structure": {"origin_choice": 2, "cell": {"a": 4.458, "b": 5.801, "c": 8.791}, "sites": [["U", "2a", 0.25, 0.25, 0.1352], ["Se", "2b", 0.25, 0.75, 0.0871], ["I", "2b", 0.25, 0.75, 0.6131]], "relaxed_in": "r²SCAN+rVV10", "starting_structure": "a calculated one from the Alexandria database"}, "values": {"electron_mass_mₑ": 2.4, "electron_masses_by_direction_mₑ": {"along b": 1.6, "along a": 2.4, "along c": 5.0}, "electron_mass_within_layers_mₑ": 1.9, "electron_density_of_states_mass_mₑ": 3.8, "effective_density_of_conduction_states_at_300_K_per_cm3": 1.9e+20, "distance_to_the_next_conduction_band_of_its_spin_eV": 0.0, "hole_mass_mₑ": "over 50", "hole_masses_by_direction_mₑ": {"along b": 45, "along a": "over 50", "along c": "over 50"}, "hole_mass_within_layers_mₑ": "over 50", "hole_density_of_states_mass_mₑ": 23, "effective_density_of_valence_states_at_300_K_per_cm3": 2.8e+21, "distance_to_the_next_valence_band_of_its_spin_eV": 0.0}, "ground_state": {"method": "r²SCAN+rVV10", "program": "dft", "energy_above_hull_meV_per_atom": 91, "magnetic_order": "antiferromagnetic"}, "notes_on_the_results": {"notes": ["Holes: 45.4 mₑ along b, 71 along a and 130 along c, with a harmonic mean of 69. Within the layers the mass runs from 45.4 mₑ along b to 71 along a, with a harmonic mean of 55, or 47.6 with the heavier counted as 50. Their density-of-states mass, with all bands and valleys, is 23.5 mₑ. At the edge's own wavevector, the next band of its spin lies 0.01 eV lower. Among the states within 0.1 eV of the edge, that vertical distance falls to zero.", "The gap of these bands, 0.63 eV, is well under HSE06's, 1.63, so their edges may be other states than the real ones, or have other shapes.", "A check of the slopes at some points suggests that the interpolation makes the holes about 8% too heavy."]}, "run_times": {"this_property": ["r²SCAN+rVV10 single point with band energies, with its SCF unconverged, 6 runs (24 atoms, 96 k-points, spin-polarised): from 25 min (bands at 320 k-points) to 34 min (bands at 233 k-points) on 16 vCPUs (Intel Xeon), summing to 2.9 h.", "r²SCAN+rVV10 single point with band energies, 6 runs (24 atoms, 96 k-points, spin-polarised): from 35 min (bands at 233 k-points) to 66 min (bands at 320 k-points) on 32 vCPUs (Intel Xeon), summing to 4.6 h.", "BoltzTraP2, band interpolation and Boltzmann transport (24 atoms, 36 bands, 422 irreducible k-points): 7 s on 4 vCPUs (AMD EPYC).", "Together these used 194 vCPU-hours."]}}